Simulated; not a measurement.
{"material": "amorphous Al₁O₀.₃₃N₀.₇₈ on monolayer WS₂", "family": "amorphous insulators on monolayer channels", "design": {"channel": "WS2", "host": "Al", "guest": null, "share": 0.4, "nitrogen": 0.7}, "what": "one periodic stack of amorphous Al₁O₀.₃₃N₀.₇₈ and monolayer WS₂, with two interfaces", "formula": "Al72W12H8N58O25S24", "method": "A stack is periodic, with one perfect trigonal prismatic sheet of 12 formula units between the two faces of a film of the insulator. The film was melted and quenched alone by the learned potential PET-MAD, with every mass set to 25 u, and four hydrogens on each face, which extra anions balance (two H₂O in an oxide). Restraints kept it within 21 Å, the anions apart, and each hydrogen on an anion near its face. That potential, with D3's dispersion, laid the sheet on the film and set the stack's height. Then r²SCAN+rVV10 relaxed its atoms for up to about eight steps at Γ, and r²SCAN at one other k-point lined up the sheet and the film's middle by the potentials at their atoms. The insulator's edges are medians over 6 cells of the glass alone, which PET-MAD quenched and r²SCAN relaxed. They are from PBE0 with 1/ε∞ of exact exchange, in one snapshot of PET-MAD's zero-point and 300 K vibrations. The sheet is cut from the 2H crystal, as r²SCAN+rVV10 relaxes that. Its edges are the free sheet's in HSE06, each moved as spin–orbit coupling moves r²SCAN's. The code is our DFT code, but for the crystal, the spin–orbit shifts and the glass's ε∞, which are VASP's.", "check_against_measurements": {"summary": "This method failed its check, against 20 barriers for holes by photoemission on MoS₂ and WS₂ of one or more layers. A change of insulator was 1.31 eV off (root mean square), where 0.5 was allowed and predicting no change gives 1.28. The values were 1.0 eV off, and the worst, one each of TiO₂ and ZnO, 2.5 eV. Three changes of channel on silica were 0.95 eV off, against 0.57. Six conduction edges by internal photoemission were from 0.4 eV too low to 1.4 eV too high. These figures are from before hydrogen was tethered to the anions in the melt. The channel's gap, which the barrier for electrons subtracts, is unchecked, as are the density, the permittivity and the bonds.", "properties": {}}, "caveats": ["The barriers rest on the dipoles of the film's faces, which the potential and the assumed amount of hydrogen set, and the standard errors leave that out. The potential feels no long-range field, and nothing keeps a film unpolarised. So a stack's barriers are for the film's middle, between faces whose own can differ by 2 eV. An insulator that is grown on a sheet may meet it quite differently, and its screening of the sheet's gap isn't included.", "A stack has a gap if r²SCAN gives it over 0.3 eV at its one k-point. The others are averaged in, and the mean is unsound if they are the majority.", "By our own rule, a cell is partly crystallised if its cations' strongest Bragg peak is over half a perfect crystal's. Glassy ones have 0.15 to 0.4 of it, and some lie between.", "The hybrid's gaps of these glasses can miss those of real films by about 2 eV either way. Silica's is 9.9 eV against a measured 8.9 (Afanas'ev and Stesmans, 2000).", "The quick quench leaves defects in some films, such as molecules of water, or silicon with under four anions."], "this_stack": {"electron_barrier_ev": 0.882, "hole_barrier_ev": 1.394, "r2scan_gap_at_one_k_point_ev": 1.58}, "mean_of_all_stacks": {"electron_barrier_ev": 1.183, "hole_barrier_ev": 1.091, "percent_with_a_gap": 100.0}, "partly_crystallised": false, "strongest_bragg_peak_of_the_cations": 0.192, "closest_pair_across_without_hydrogen": {"atoms": "S–Al", "angstrom": 2.42}, "hydrogens_on_no_anion": 0, "quench_ps": 14.4, "structure_from_learned_potential": {"lattice_angstrom": [[10.97, 0.0, 0.0], [-5.485, 9.5, 0.0], [0.0, 0.0, 27.286]], "sites_fractional": [["W", 0.1454, 0.6677, 0.0428], ["S", 0.8141, 0.3384, 0.9859], ["S", 0.8122, 0.335, 0.0994], ["W", 0.3127, 0.0014, 0.042], ["S", 0.9798, 0.668, 0.9851], ["S", 0.9796, 0.6704, 0.0999], ["W", 0.1466, 0.1683, 0.0418], ["S", 0.8126, 0.8344, 0.9846], ["S", 0.8132, 0.8365, 0.0986], ["W", 0.3131, 0.5019, 0.0429], ["S", 0.98, 0.1692, 0.9846], ["S", 0.9797, 0.1674, 0.099], ["W", 0.4797, 0.835, 0.0423], ["S", 0.146, 0.5015, 0.9863], ["S", 0.146, 0.5016, 0.1003], ["W", 0.4797, 0.3347, 0.0426], ["S", 0.1461, 0.0012, 0.9844], ["S", 0.1471, 0.0024, 0.0986], ["W", 0.646, 0.6681, 0.0425], ["S", 0.3137, 0.3357, 0.9851], ["S", 0.3122, 0.334, 0.0996], ["W", 0.8125, 0.0022, 0.0415], ["S", 0.4801, 0.6682, 0.9856], ["S", 0.4799, 0.6692, 0.0999], ["W", 0.6449, 0.1679, 0.0418], ["S", 0.312, 0.834, 0.9852], ["S", 0.3131, 0.8357, 0.0995], ["W", 0.8128, 0.5038, 0.0431], ["S", 0.4777, 0.1674, 0.985], ["S", 0.4794, 0.1675, 0.0995], ["W", 0.9797, 0.8349, 0.0418], ["S", 0.6451, 0.5013, 0.9857], ["S", 0.6459, 0.5022, 0.1002], ["W", 0.9805, 0.3356, 0.0426], ["S", 0.6456, 0.0017, 0.9844], ["S", 0.6469, 0.0026, 0.099], ["N", 0.0773, 0.7488, 0.5206], ["Al", 0.5764, 0.7828, 0.6109], ["Al", 0.4753, 0.9839, 0.3643], ["Al", 0.3541, 0.3408, 0.2811], ["Al", 0.6159, 0.8402, 0.3615], ["O", 0.9257, 0.7726, 0.6581], ["O", 0.4721, 0.53, 0.2649], ["Al", 0.0281, 0.5342, 0.3948], ["O", 0.057, 0.8351, 0.8472], ["O", 0.8949, 0.0776, 0.8247], ["Al", 0.8206, 0.9783, 0.5323], ["Al", 0.964, 0.1045, 0.6901], ["O", 0.9783, 0.9556, 0.2962], ["N", 0.3453, 0.2933, 0.6148], ["Al", 0.3433, 0.8157, 0.6596], ["N", 0.6435, 0.2224, 0.5978], ["O", 0.1667, 0.8717, 0.2684], ["Al", 0.3797, 0.5839, 0.3078], ["Al", 0.5897, 0.606, 0.7933], ["N", 0.5322, 0.928, 0.6224], ["Al", 0.5041, 0.4521, 0.5869], ["N", 0.7001, 0.6455, 0.4466], ["Al", 0.7409, 0.0931, 0.8092], ["N", 0.911, 0.9424, 0.7346], ["N", 0.2431, 0.7215, 0.5987], ["N", 0.5261, 0.6456, 0.3557], ["Al", 0.1145, 0.0875, 0.4719], ["N", 0.2006, 0.2382, 0.5198], ["Al", 0.2159, 0.9149, 0.8175], ["Al", 0.7981, 0.7808, 0.7004], ["N", 0.833, 0.4638, 0.3998], ["Al", 0.2161, 0.8653, 0.5698], ["Al", 0.0951, 0.1426, 0.3116], ["Al", 0.173, 0.9511, 0.3894], ["N", 0.5927, 0.9564, 0.3159], ["Al", 0.6099, 0.4156, 0.8612], ["N", 0.1154, 0.4916, 0.5166], ["Al", 0.4909, 0.8117, 0.4656], ["O", 0.3268, 0.6998, 0.291], ["Al", 0.1964, 0.466, 0.7228], ["N", 0.3013, 0.9656, 0.6515], ["Al", 0.1874, 0.8157, 0.4666], ["N", 0.7566, 0.3552, 0.2871], ["N", 0.1782, 0.6238, 0.697], ["Al", 0.8567, 0.5103, 0.3225], ["N", 0.4985, 0.3582, 0.3213], ["Al", 0.3564, 0.2398, 0.7954], ["Al", 0.5515, 0.5674, 0.6858], ["N", 0.1717, 0.1851, 0.7808], ["Al", 0.7033, 0.2719, 0.4163], ["N", 0.1768, 0.8999, 0.7482], ["N", 0.2311, 0.1165, 0.3519], ["N", 0.7869, 0.6387, 0.3311], ["Al", 0.9802, 0.8403, 0.5354], ["Al", 0.5981, 0.5521, 0.3151], ["Al", 0.6925, 0.3616, 0.6429], ["Al", 0.2933, 0.0215, 0.3042], ["Al", 0.1033, 0.0224, 0.7451], ["Al", 0.1352, 0.7093, 0.7507], ["N", 0.9388, 0.9426, 0.4937], ["Al", 0.0439, 0.243, 0.7901], ["N", 0.4013, 0.61, 0.4671], ["O", 0.1534, 0.6664, 0.4337], ["N", 0.7896, 0.5497, 0.8771], ["N", 0.8621, 0.1659, 0.5423], ["Al", 0.1109, 0.9401, 0.6483], ["Al", 0.7917, 0.8508, 0.4472], ["N", 0.8566, 0.2634, 0.7809], ["N", 0.1221, 0.4318, 0.4023], ["Al", 0.373, 0.3742, 0.49], ["N", 0.1257, 0.0952, 0.6789], ["Al", 0.5797, 0.2489, 0.3069], ["O", 0.8045, 0.466, 0.5163], ["Al", 0.8041, 0.4034, 0.9005], ["N", 0.6292, 0.7632, 0.6745], ["N", 0.1324, 0.4225, 0.6073], ["Al", 0.8341, 0.6369, 0.6136], ["Al", 0.3564, 0.012, 0.7186], ["N", 0.5396, 0.4108, 0.5249], ["Al", 0.5039, 0.5702, 0.4193], ["N", 0.9688, 0.4145, 0.8758], ["Al", 0.9716, 0.4417, 0.8052], ["Al", 0.5109, 0.1092, 0.8558], ["N", 0.4961, 0.4224, 0.8156], ["Al", 0.4658, 0.055, 0.6071], ["N", 0.2392, 0.0099, 0.4548], ["Al", 0.6271, 0.9342, 0.6959], ["N", 0.6877, 0.6012, 0.7339], ["Al", 0.8531, 0.2671, 0.7129], ["Al", 0.7319, 0.0852, 0.6061], ["Al", 0.3072, 0.2491, 0.6838], ["Al", 0.2935, 0.6055, 0.8212], ["N", 0.1009, 0.9547, 0.5826], ["Al", 0.2099, 0.5448, 0.4556], ["Al", 0.7366, 0.1146, 0.4839], ["O", 0.2717, 0.7574, 0.8017], ["Al", 0.8931, 0.8372, 0.3455], ["Al", 0.0577, 0.3118, 0.5466], ["O", 0.3993, 0.1958, 0.7255], ["Al", 0.4868, 0.8614, 0.785], ["Al", 0.0973, 0.5653, 0.6343], ["Al", 0.4138, 0.0537, 0.4881], ["O", 0.942, 0.5538, 0.6024], ["Al", 0.6411, 0.3012, 0.5339], ["N", 0.437, 0.589, 0.5901], ["O", 0.0361, 0.2891, 0.7112], ["O", 0.8055, 0.1809, 0.4239], ["Al", 0.2005, 0.7418, 0.3091], ["N", 0.2463, 0.3911, 0.3211], ["O", 0.2066, 0.1599, 0.2577], ["O", 0.5126, 0.8754, 0.4042], ["O", 0.681, 0.9366, 0.7639], ["O", 0.4685, 0.6804, 0.7936], ["O", 0.3714, 0.8704, 0.4847], ["N", 0.5671, 0.9924, 0.8349], ["O", 0.9961, 0.902, 0.1905], ["Al", 0.9892, 0.5586, 0.5343], ["O", 0.7631, 0.7465, 0.8184], ["N", 0.8, 0.9175, 0.383], ["Al", 0.0793, 0.3974, 0.331], ["O", 0.068, 0.1599, 0.4218], ["Al", 0.8964, 0.6895, 0.8358], ["N", 0.3486, 0.4458, 0.6946], ["N", 0.649, 0.5049, 0.6324], ["N", 0.9733, 0.2037, 0.3304], ["O", 0.4536, 0.103, 0.2763], ["N", 0.5449, 0.1778, 0.3767], ["O", 0.8102, 0.694, 0.5544], ["N", 0.0472, 0.5607, 0.3261], ["N", 0.3655, 0.0561, 0.5526], ["N", 0.1475, 0.4524, 0.7901], ["Al", 0.9035, 0.1189, 0.3884], ["Al", 0.2685, 0.5883, 0.5642], ["Al", 0.2924, 0.4305, 0.6288], ["Al", 0.8215, 0.9151, 0.7927], ["Al", 0.0794, 0.9574, 0.2447], ["N", 0.9896, 0.8077, 0.397], ["Al", 0.2044, 0.3217, 0.3913], ["Al", 0.8266, 0.6308, 0.4017], ["N", 0.4545, 0.9103, 0.7209], ["N", 0.9509, 0.5936, 0.7813], ["N", 0.7953, 0.1032, 0.6726], ["N", 0.7981, 0.3926, 0.6955], ["Al", 0.7995, 0.5181, 0.7384], ["Al", 0.2524, 0.1429, 0.5697], ["N", 0.2835, 0.5974, 0.887], ["N", 0.6106, 0.1845, 0.481], ["O", 0.7475, 0.9146, 0.5892], ["Al", 0.7119, 0.5656, 0.5055], ["N", 0.2847, 0.8949, 0.3534], ["N", 0.3569, 0.0909, 0.8275], ["N", 0.3828, 0.3667, 0.422], ["Al", 0.4149, 0.2502, 0.377], ["N", 0.6271, 0.2697, 0.8854], ["N", 0.6788, 0.9186, 0.4848], ["H", 0.8035, 0.3192, 0.2641], ["H", 0.6831, 0.0428, 0.3047], ["H", 0.925, 0.9211, 0.179], ["H", 0.5329, 0.9122, 0.2855], ["H", 0.0635, 0.4935, 0.8898], ["H", 0.9733, 0.3255, 0.8831], ["H", 0.3032, 0.5271, 0.9041], ["H", 0.337, 0.6888, 0.9059]]}, "structure_after_r2scan": {"lattice_angstrom": [[10.97, 0.0, 0.0], [-5.485, 9.5, 0.0], [0.0, 0.0, 27.286]], "sites_fractional": [["W", 0.138, 0.7212, 0.0459], ["S", 0.8068, 0.3886, 0.9893], ["S", 0.805, 0.3885, 0.1026], ["W", 0.3054, 0.0553, 0.0455], ["S", 0.9728, 0.7221, 0.9876], ["S", 0.9717, 0.7217, 0.103], ["W", 0.1392, 0.2212, 0.0455], ["S", 0.8053, 0.8881, 0.9878], ["S", 0.8056, 0.8885, 0.1025], ["W", 0.3057, 0.5553, 0.0461], ["S", 0.9725, 0.2215, 0.9881], ["S", 0.9724, 0.2207, 0.1032], ["W", 0.4724, 0.8885, 0.0458], ["S", 0.1389, 0.5552, 0.989], ["S", 0.139, 0.5552, 0.1039], ["W", 0.4727, 0.3881, 0.046], ["S", 0.1392, 0.055, 0.9876], ["S", 0.1394, 0.0553, 0.1027], ["W", 0.6387, 0.7212, 0.0457], ["S", 0.3064, 0.3887, 0.9884], ["S", 0.3053, 0.3876, 0.1034], ["W", 0.805, 0.0551, 0.0454], ["S", 0.4725, 0.7218, 0.9887], ["S", 0.4727, 0.722, 0.1035], ["W", 0.6368, 0.2198, 0.0455], ["S", 0.3052, 0.8878, 0.9881], ["S", 0.3053, 0.8885, 0.1032], ["W", 0.8059, 0.557, 0.0454], ["S", 0.471, 0.2213, 0.9882], ["S", 0.4718, 0.2209, 0.1035], ["W", 0.9729, 0.8883, 0.0453], ["S", 0.638, 0.5547, 0.988], ["S", 0.6396, 0.5554, 0.1034], ["W", 0.974, 0.3883, 0.0462], ["S", 0.638, 0.0543, 0.9878], ["S", 0.6388, 0.055, 0.1033], ["N", 0.0785, 0.7376, 0.5196], ["Al", 0.5784, 0.7714, 0.6101], ["Al", 0.4793, 0.9716, 0.3634], ["Al", 0.3566, 0.3278, 0.28], ["Al", 0.6195, 0.8277, 0.36], ["O", 0.9272, 0.761, 0.6574], ["O", 0.4735, 0.5166, 0.2634], ["Al", 0.0318, 0.5238, 0.3937], ["O", 0.0589, 0.8218, 0.8472], ["O", 0.8955, 0.0649, 0.8242], ["Al", 0.8226, 0.9672, 0.5316], ["Al", 0.9647, 0.0929, 0.6897], ["O", 0.9825, 0.9452, 0.2959], ["N", 0.3475, 0.2818, 0.6141], ["Al", 0.3439, 0.8039, 0.6589], ["N", 0.6445, 0.2104, 0.5971], ["O", 0.1706, 0.861, 0.2668], ["Al", 0.3817, 0.571, 0.3063], ["Al", 0.5903, 0.5946, 0.7928], ["N", 0.5327, 0.9157, 0.6214], ["Al", 0.5058, 0.441, 0.586], ["N", 0.7033, 0.6341, 0.4454], ["Al", 0.7413, 0.0808, 0.8095], ["N", 0.9119, 0.931, 0.7338], ["N", 0.2428, 0.7095, 0.5982], ["N", 0.5287, 0.6331, 0.3539], ["Al", 0.1165, 0.0755, 0.4702], ["N", 0.2027, 0.2267, 0.5184], ["Al", 0.2176, 0.9026, 0.8174], ["Al", 0.7994, 0.7689, 0.6997], ["N", 0.8363, 0.4522, 0.3979], ["Al", 0.2165, 0.8529, 0.5687], ["Al", 0.0985, 0.1333, 0.3105], ["Al", 0.1776, 0.9405, 0.3877], ["N", 0.598, 0.9456, 0.3146], ["Al", 0.6088, 0.4029, 0.8609], ["N", 0.1188, 0.4812, 0.5158], ["Al", 0.4926, 0.8, 0.4644], ["O", 0.3297, 0.6877, 0.2894], ["Al", 0.1973, 0.4539, 0.7227], ["N", 0.3022, 0.9543, 0.651], ["Al", 0.1884, 0.8041, 0.4653], ["N", 0.7597, 0.3455, 0.2848], ["N", 0.1796, 0.6125, 0.6965], ["Al", 0.86, 0.4985, 0.3213], ["N", 0.5027, 0.3468, 0.3198], ["Al", 0.3565, 0.2272, 0.795], ["Al", 0.5523, 0.5554, 0.6851], ["N", 0.1725, 0.1741, 0.7802], ["Al", 0.7066, 0.2601, 0.4145], ["N", 0.1776, 0.8881, 0.7482], ["N", 0.2363, 0.1044, 0.3495], ["N", 0.7904, 0.6278, 0.3298], ["Al", 0.9809, 0.8286, 0.5345], ["Al", 0.6017, 0.5402, 0.3133], ["Al", 0.6901, 0.3481, 0.6428], ["Al", 0.2985, 0.0093, 0.3026], ["Al", 0.1045, 0.011, 0.7446], ["Al", 0.1355, 0.6973, 0.7505], ["N", 0.9404, 0.9314, 0.4926], ["Al", 0.0437, 0.2303, 0.7899], ["N", 0.4045, 0.5988, 0.4651], ["O", 0.1557, 0.6544, 0.4331], ["N", 0.7865, 0.5405, 0.8772], ["N", 0.8637, 0.1547, 0.5413], ["Al", 0.1122, 0.9292, 0.6474], ["Al", 0.7922, 0.8392, 0.4466], ["N", 0.8578, 0.2514, 0.7811], ["N", 0.1252, 0.4209, 0.4011], ["Al", 0.3755, 0.362, 0.4888], ["N", 0.1263, 0.084, 0.6782], ["Al", 0.5835, 0.2372, 0.305], ["O", 0.8067, 0.4539, 0.5156], ["Al", 0.8038, 0.397, 0.9006], ["N", 0.6304, 0.7516, 0.6739], ["N", 0.1343, 0.4109, 0.6064], ["Al", 0.8355, 0.6249, 0.6128], ["Al", 0.3568, 0.9996, 0.7182], ["N", 0.5415, 0.3985, 0.5239], ["Al", 0.5076, 0.5587, 0.4178], ["N", 0.9671, 0.4032, 0.8768], ["Al", 0.9721, 0.4299, 0.8055], ["Al", 0.5123, 0.0978, 0.8559], ["N", 0.4972, 0.4105, 0.8149], ["Al", 0.4663, 0.0433, 0.6066], ["N", 0.2416, 0.999, 0.4536], ["Al", 0.6282, 0.9219, 0.6956], ["N", 0.6887, 0.5898, 0.7333], ["Al", 0.8529, 0.2541, 0.713], ["Al", 0.7319, 0.0723, 0.6058], ["Al", 0.3082, 0.2375, 0.6832], ["Al", 0.2944, 0.5937, 0.8209], ["N", 0.1023, 0.9435, 0.5816], ["Al", 0.2124, 0.5333, 0.4547], ["Al", 0.7384, 0.1029, 0.4828], ["O", 0.2728, 0.7464, 0.8015], ["Al", 0.8967, 0.8253, 0.3445], ["Al", 0.0595, 0.3004, 0.5456], ["O", 0.3992, 0.1832, 0.7252], ["Al", 0.4879, 0.8504, 0.7847], ["Al", 0.0982, 0.5533, 0.6339], ["Al", 0.4158, 0.0419, 0.4872], ["O", 0.9441, 0.5429, 0.6017], ["Al", 0.6435, 0.2892, 0.533], ["N", 0.438, 0.5778, 0.5893], ["O", 0.0363, 0.2775, 0.7111], ["O", 0.8078, 0.1682, 0.4227], ["Al", 0.2033, 0.7293, 0.3078], ["N", 0.2485, 0.378, 0.3203], ["O", 0.2085, 0.1498, 0.2557], ["O", 0.5166, 0.863, 0.4028], ["O", 0.682, 0.9264, 0.7636], ["O", 0.4687, 0.6683, 0.7928], ["O", 0.3736, 0.8592, 0.4833], ["N", 0.5676, 0.9799, 0.8354], ["O", 0.9914, 0.8922, 0.1913], ["Al", 0.9916, 0.5473, 0.5334], ["O", 0.7634, 0.7355, 0.8175], ["N", 0.8033, 0.9051, 0.3821], ["Al", 0.081, 0.3844, 0.3302], ["O", 0.0715, 0.1483, 0.4197], ["Al", 0.8965, 0.6789, 0.8356], ["N", 0.3491, 0.4336, 0.694], ["N", 0.6499, 0.4935, 0.6319], ["N", 0.9732, 0.1912, 0.3285], ["O", 0.4566, 0.0938, 0.2737], ["N", 0.5479, 0.1653, 0.3748], ["O", 0.8115, 0.6816, 0.5534], ["N", 0.0506, 0.5481, 0.325], ["N", 0.3669, 0.0432, 0.5518], ["N", 0.1476, 0.4412, 0.7899], ["Al", 0.9058, 0.1068, 0.3867], ["Al", 0.2686, 0.5762, 0.5642], ["Al", 0.2938, 0.4184, 0.6282], ["Al", 0.8219, 0.9037, 0.7919], ["Al", 0.0834, 0.9486, 0.2443], ["N", 0.9951, 0.7952, 0.3951], ["Al", 0.2093, 0.3125, 0.3906], ["Al", 0.8299, 0.6195, 0.4003], ["N", 0.4556, 0.8986, 0.7203], ["N", 0.9502, 0.5812, 0.7812], ["N", 0.7959, 0.0912, 0.6724], ["N", 0.7942, 0.3774, 0.6958], ["Al", 0.7977, 0.5041, 0.7388], ["Al", 0.2548, 0.1314, 0.5687], ["N", 0.2846, 0.5853, 0.8869], ["N", 0.6125, 0.1727, 0.4797], ["O", 0.749, 0.9041, 0.5885], ["Al", 0.7143, 0.5535, 0.5044], ["N", 0.2892, 0.8829, 0.3519], ["N", 0.3585, 0.0794, 0.8274], ["N", 0.3871, 0.3551, 0.4206], ["Al", 0.4185, 0.2383, 0.3752], ["N", 0.6279, 0.2586, 0.8863], ["N", 0.6806, 0.9069, 0.4841], ["H", 0.8116, 0.3083, 0.2647], ["H", 0.6899, 0.032, 0.3041], ["H", 0.9067, 0.896, 0.1869], ["H", 0.5388, 0.9032, 0.2839], ["H", 0.0637, 0.4804, 0.8903], ["H", 0.968, 0.3118, 0.8833], ["H", 0.307, 0.5172, 0.9046], ["H", 0.3406, 0.6798, 0.9041]]}, "definitions": "The barrier for holes is the channel's valence edge less the insulator's, and that for electrons is the insulator's conduction edge less the channel's. By our own rule, the glass's valence edge passes over one filled level for every 20 anions, which in oxides usually puts it 0.2 to 0.7 eV under the highest, and with nitrogen can put it further. Its conduction edge passes over up to as many empty levels that are spread over fewer than ten atoms.", "run_times": ["r²SCAN and HSE06 on the channel in our DFT code, 2 runs (3 to 12 atoms): 22 to 28 s each on 16 vCPUs (AMD EPYC, Intel Xeon).", "melt, quench and vibrations of the glass with PET-MAD, 6 runs (135 atoms): 2,981 to 3,969 s each on 4 vCPUs (AMD EPYC).", "r²SCAN relaxation of the glass in our DFT code, 6 runs (135 atoms): 101 to 313 s each on 16 vCPUs (AMD EPYC, Intel Xeon).", "levels of the glass in our DFT code, once with HSE06 and twice with dielectric-dependent PBE0, 6 runs (135 atoms): 125 to 267 s each on 16 vCPUs (AMD EPYC).", "melt and quench of the film with PET-MAD, 16 runs (163 atoms): 945 to 3,179 s each on 4 vCPUs (AMD EPYC, Intel Xeon).", "relaxation of the sheet on the film with PET-MAD and D3, 16 runs (199 atoms): 283 to 2,265 s each on 4 vCPUs (AMD EPYC, Intel Xeon).", "r²SCAN+rVV10 relaxation of the stack in our DFT code, 16 runs (199 atoms): 60 to 195 s each on 16 vCPUs (AMD EPYC, Intel Xeon)."]}